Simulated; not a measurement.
{"formula": "ZrSiS", "space_group": "P4/nmm", "property": "surface energy and work function", "of": {"face": "(0 0 1)", "termination": "S, with Zr at 0.89 Å beneath it as cut"}, "method": {"name": "r²SCAN on a slab", "program": "dft", "known_error": "In our r²SCAN tests, work functions were 0.2 eV too low on average and up to 0.7 (37 faces of 16 crystals), and five elements' mean surface energies within 21% of measurement; compounds' are untested."}, "notes": ["The surface stress is rough: in our test on one face of a metal, it went from 0.8 to 1.9 N/m with the mesh and the thickness.", "The cut breaks 15.9 Zr–S (2.89 Å) bonds per nm², for the two new faces together.", "The slab is bare and stoichiometric. A learned potential (PET-OMat) chose its cut and starting positions, from which r²SCAN relaxed it. A reconstruction may have been missed, and no other thickness was tried."], "caution": "Some of these results are doubtful; see the notes after them.", "values": {"surface_energy_J_per_m2": 0.36, "work_function_eV": 4.78, "tensile_surface_stress_averaged_over_directions_N_per_m": 2.9, "outer_atoms_move_out_from_slab_middle_A": {"S": 0.06}}, "structure": {"origin_choice": 2, "cell": {"a": 3.549, "c": 8.146}, "sites": [["Zr", "2c", 0.25, 0.25, 0.2684], ["Si", "2a", 0.75, 0.25, 0], ["S", "2c", 0.25, 0.25, 0.6228]], "relaxed_in": "r²SCAN", "starting_structure": "a measured one from the Crystallography Open Database", "slab": {"atoms": 12, "thickness_A": 16.3, "surface_cell": {"a": 3.55, "b": 3.55, "gamma": 90.0}}}, "ground_state": {"method": "r²SCAN", "program": "dft", "energy_above_hull_meV_per_atom": 0, "magnetic_order": "none"}, "notes_on_the_results": {"notes": ["The atoms of so soft a crystal can stay where the learned potential left them, with forces under the limit, so the outer atoms' moves are unsure."]}, "run_times": {"this_property": ["The learned potential PET-OMat, first guess at the structure, which DFT may not use (6 atoms): 8 s on 4 vCPUs (AMD EPYC).", "The learned potential PET-OMat, screening and relaxations of candidate slabs (at most 112 atoms, 12 faces): 60 s on 16 vCPUs (AMD EPYC).", "r²SCAN relaxation in a fixed cell (12 atoms, 121 k-points, cell with vacuum, 4 steps): 9 s on 16 vCPUs (AMD EPYC).", "r²SCAN single point, 2 runs: 14 s (6 atoms, 2,048 k-points) and 21 s (12 atoms, 256 k-points, cell with vacuum) on 4 vCPUs (AMD EPYC).", "Together these used 21 vCPU-minutes."]}}